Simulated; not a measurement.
{"step": "SiCl2I2* → SiCl2I* + I*", "face": "tetragonal MoSi₂(112)", "about": "Part of a network of reactions for the thermal atomic layer deposition of MoSi2 on itself. The slab was cut from the crystal at rev-vdW-DF2's lattice (a = 3.215, c = 7.867 Å), and is 8.3 Å thick, with its lowest 57% of atoms held and Si outermost. In rev-vdW-DF2 it had the lowest surface energy of 19 endings of 9 low-index faces that aren't polar, each in its smallest cell, at chemical potentials midway between those of the film's equilibria with its two neighbouring solids. In rev-vdW-DF2's tests of this slab with Cl, CO and an adatom, a finer k-mesh than the energies' moved an energy of adsorption by up to 0.02 eV (1.8%), a wider cell (where the site was the same) by 0.03 eV (2.3%), and more held layers by 0.09 eV (7.4%), where the percentages are of those energies' mean size. Its outer atoms shift off their symmetric places, in patterns that lie within 0.02 eV a cell of one another. The film is taken to be this form of the crystal, though it may grow in another, or be amorphous.", "method": "Plane-wave PAW DFT in our DFT code. rev-vdW-DF2 made the structures and vibrations, from starts that learned potentials proposed, and r²SCAN+rVV10, optB88-vdW and RPBE are single points on those structures. optB88-vdW is close kin to rev-vdW-DF2, so their agreement shows little, and RPBE has no dispersion, so it binds large fragments too weakly. A star marks what is adsorbed. Each fragment is alone in its cell on a clean face, where a film that grows is crowded and rough. Energies are electronic, with no zero-point energy unless they say so. The slab is Mo24Si60, with its lowest 48 atoms held, in a cell of 1.24 nm² by 27.5 Å, with a dipole correction. Its k-mesh is 2×2 shifted for structures and 3×3 for energies, which are extrapolated from a Gaussian smearing of 0.2 eV. Each energy had a search for lower electronic states. rev-vdW-DF2's also tested for a magnet, and the other methods have spin only where it found one. Wavenumbers are with the slab held still, so by the reduced mass the stretch of a bond to one of its atoms is too low, by up to about half where that atom is much the lighter. Reactants and products are each at their lowest found, and apart, from runs that aren't among those timed here. For a metal complex that any cycle doses, a whole silane, H2, O2, O3 and N2O, that is only among the forms in which it lands from the gas. Free molecules and solids were relaxed in rev-vdW-DF2 too, in cells and meshes of their own, and each method has one cutoff for them and the slab. Atoms count as bonded within 1.22 times the sum of their covalent radii plus 0.1 Å, and hollows of different stacking aren't told apart.", "search": "The learned potential PET-MAD began 18 scans and 40 guesses with the bonds half made, and refined the lowest, which it also tried at 24 other places. Another learned potential climbed from 32 copies of the lowest tops. DFT tried 4 of the lowest paths, and a lower one may exist. Moves between sites and conformers are taken to be faster than the step. One calculator jumped between all these structures, which is the likely cause of any warning on its trajectory's energy.", "known_errors": ["Against 15 barriers of small molecules on Ru, Rh, Ir and NiAl, derived from measurements (three are those of functionals that match molecular beams, one of them RPBE), the mean absolute error was 0.41 eV (46% of the mean size) in rev-vdW-DF2, 0.50 (55%) in r²SCAN+rVV10, 0.35 (39%) in optB88-vdW and 0.16 (18%) in RPBE. On average rev-vdW-DF2 put the 7 from the gas 0.56 eV (77%) too low, the 5 splittings on the surface 0.29 eV (31%) too low and the 3 recombinations 0.28 eV (22%) too high. In rev-vdW-DF2, 29 differences between them of over 0.2 eV (0.87 on average) were 58% off, and 86% had the right sign. So rev-vdW-DF2 missed our pass mark (0.2 eV and 25%, with differences under 50% off and 85% right in sign). RPBE met it. Trends between faces are barely tested. No measured case had a halogen, a precursor or a large ligand, or was on Mo or a silicide.", "A random 162 steps were searched again on PET-MAD alone, about three times as hard and from another seed. In rev-vdW-DF2 its top was over 0.1 eV lower (about 14% of a typical barrier) in 24, and that much higher in 11. Only 10 of the lower ones were converged saddles that lead to the products, and those were at most 0.5 eV lower.", "As a test of the program alone, VASP made r²SCAN+rVV10 single points on the same structures for 1099 steps of smaller fragments without spin. Its barriers differed from our DFT code's by a mean 0.004 eV (0.6% of their mean size), and by at most 0.03."], "outcome": "The top is a saddle that was converged on DFT's forces, with a negative curvature along its mode. DFT relaxations from its two sides gave the structures before and after it. Those could stop at 0.05 eV/Å, so either may be a shelf and no true minimum.", "top_above_the_reactants_eV": {"r²SCAN+rVV10": 0.18, "optB88-vdW": 0.12, "RPBE": 0.02}, "top_above_the_free_molecule_eV": {"rev-vdW-DF2": -0.8, "r²SCAN+rVV10": -0.57, "optB88-vdW": -0.95, "RPBE": 0.27, "range": "1.22 eV, 188% of their mean size (0.38 eV without RPBE)", "signs": "differ, but only by RPBE's"}, "reaction_energy_eV": {"rev-vdW-DF2": -1.3, "r²SCAN+rVV10": -1.64, "optB88-vdW": -1.31, "RPBE": -1.58, "range": "0.34 eV, 23% of their mean size (0.34 eV without RPBE)", "signs": "agree"}, "rates": {"about": "By transition-state theory, at kT/h over the highest in free energy of the top and the two sides, with no tunnelling, diffusion or count of equivalent paths. Where two fragments meet, a constant is per site, and is to be multiplied by both coverages. The adsorbate's atoms vibrate harmonically on a rigid slab, with imaginary modes and those under 50 cm⁻¹ raised to that, which understates the entropy of what is loosely bound.", "°C": [200, 300, 400], "forward": {"rev-vdW-DF2_zero_point_change_to_the_top_eV": -0.01, "rev-vdW-DF2_prefactor_over_the_top_at_300_°C_per_s": "3.3e+12", "log10_rate_constant_per_s": {"rev-vdW-DF2": [10.9, 11.2, 11.4], "r²SCAN+rVV10": [10.6, 11.0, 11.2], "optB88-vdW": [11.3, 11.6, 11.7], "RPBE": [12.4, 12.4, 12.4], "range": [1.8, 1.4, 1.2], "range_without_RPBE": [0.7, 0.6, 0.5]}}, "backward": {"rev-vdW-DF2_zero_point_change_to_the_top_eV": -0.04, "rev-vdW-DF2_prefactor_over_the_top_at_300_°C_per_s": "1.5e+13", "log10_rate_constant_per_s": {"rev-vdW-DF2": [-1.9, 0.8, 2.7], "r²SCAN+rVV10": [-5.9, -2.5, -0.1], "optB88-vdW": [-1.6, 1.0, 2.9], "RPBE": [-3.4, -0.5, 1.6], "range": [4.3, 3.5, 3.0], "range_without_RPBE": [4.3, 3.5, 3.0]}}, "from_the_gas": {"about": "Of an ideal gas that is trapped at every collision, and then either leaves or takes this step, on 15 sites a nm².", "collisions_per_site_and_s_at_10_Pa": [4300.0, 3900.0, 3600.0], "log10_chance_per_collision": {"rev-vdW-DF2": [0.0, 0.0, 0.0], "r²SCAN+rVV10": [0.0, -0.1, -0.2], "optB88-vdW": [0.0, 0.0, 0.0], "RPBE": [-7.1, -6.5, -5.9], "range": [7.1, 6.5, 5.9], "range_without_RPBE": [0.0, 0.1, 0.2]}}}, "in_rev-vdW-DF2": {"apart": {"SiCl2I2*": "I to 1 Si (×2)", "SiCl2I*": "Si to 1 Si", "I*": "I to 1 Si"}, "along_the_path": {"before": {"parting_Si2–I5_Å": 2.94, "bonded": "I to 1 Si (×2)"}, "top": {"eV_against_the_top_on_the_structures_mesh": 0.0, "parting_Si2–I5_Å": 3.44, "bonded": "I to 1 Si (×2)"}, "after": {"eV_against_the_top_on_the_structures_mesh": -0.42, "parting_Si2–I5_Å": 6.1, "bonded": "Cl to 1 Si; I to 1 Si (×2)"}}, "at_the_top": {"bonds_to_the_slab_Å": {"I4–Si(s)": [2.58], "I5–Si(s)": [2.56]}, "own_bonds_Å": {"Cl1–Si2": 2.2, "Si2–Cl3": 2.12, "Si2–I4": 2.99}, "bader_charge_e": -0.9, "bader_charges_e": {"Cl1": -0.73, "Si2": 1.3, "Cl3": -0.72, "I4": -0.35, "I5": -0.41}, "work_function_eV": {"clean": 4.58, "with_it": 5.37}, "wavenumbers_cm-1": "32i 23 27 27 40 45 52 67 80 112 121 175 199 360 456", "structure_Å": "Cl1 0.00 0.00 2.45; Si2 -1.21 1.40 3.64; Cl3 -0.18 1.22 5.48; I4 0.19 3.79 2.52; I5 -3.99 -0.35 2.62; Si(s) -0.22 3.25 0.04; Si(s) -3.42 0.01 0.15"}}, "notes": ["SiCl2I2* is taken as it lands from the gas, with no full bond from its Si to the slab. A form with one may be much lower, and may be the one in which it lands on another face.", "In RPBE the reactant lies above the free molecule at this structure, so that method's rates here mean little."], "run_times": ["a search for a fragment's poses with the learned potential PET-MAD (89 atoms): 607 s on 16 vCPUs (AMD EPYC).", "a search for a step's saddles with the learned potential PET-MAD (89 atoms): 1,592 s on 16 vCPUs (AMD EPYC).", "rev-vdW-DF2 search for a saddle and its ends in our DFT code, with the learned potential PET-MAD choosing the steps, 2 runs (89 atoms): 470 to 1,513 s each on 16 vCPUs (AMD EPYC).", "rev-vdW-DF2 relaxation of a slab in our DFT code (84 atoms): 23 s on 16 vCPUs (AMD EPYC).", "rev-vdW-DF2 single point on a slab in our DFT code, with a search for lower electronic states, 3 runs (84 to 89 atoms): 18 to 407 s each on 16 vCPUs (AMD EPYC).", "r²SCAN+rVV10 single point on a slab in our DFT code, with a search for lower electronic states, 2 runs (84 to 89 atoms): 123 to 146 s each on 16 vCPUs (AMD EPYC).", "optB88-vdW single point on a slab in our DFT code, with a search for lower electronic states, 2 runs (84 to 89 atoms): 34 to 53 s each on 16 vCPUs (AMD EPYC).", "RPBE single point on a slab in our DFT code, with a search for lower electronic states, 2 runs (84 to 89 atoms): 23 to 37 s each on 16 vCPUs (AMD EPYC).", "searches for saddles and their ends with a learned potential, and not DFT (89 atoms): 17 s on one shared H100.", "rev-vdW-DF2 force constants of an adsorbate by finite differences in our DFT code (89 atoms): 461 s on 16 vCPUs (AMD EPYC)."]}